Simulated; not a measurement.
{"formula": "Y3Cu3Zn", "space_group": "C2/m", "property": "magnetic ground state among collinear orders", "method": {"name": "r²SCAN", "program": "dft", "known_error": "On metals with no moment on V to Ni or in an f shell in our tests, it told rightly whether a magnet has a net moment or is an antiferromagnet in 4 of 7, gave moments to 7 of 18 that have no magnetic order, and made weak magnets' moments several times too large. Its competing phases and elements may have used any of our builds. Put on one zero, their energies agreed within 0.13 meV per atom in nine of ten, but about one magnetic run in fifty ended in another state."}, "notes": ["The moments are spins alone, and a site's is that within a sphere whose radius is about 0.4 of its atom's shortest bond.", "A label such as Y2 counts that element's sites, in the structure's order.", "The polarisation is averaged over about 0.1 eV.", "This is the lowest state found from eight collinear starts."], "caution": "Some of these results are doubtful; see the notes after them.", "structure": {"cell": {"a": 10.103, "b": 4.163, "c": 14.417, "beta": 108.97}, "sites": [["Y", "4i", 0.0385, 0, 0.39], ["Y", "4i", 0.106, 0, 0.9216], ["Y", "4i", 0.2503, 0, 0.2334], ["Cu", "4i", 0.3694, 0, 0.4564], ["Cu", "4i", 0.3993, 0, 0.922], ["Cu", "4i", 0.4571, 0, 0.7657], ["Zn", "4i", 0.2544, 0, 0.603]], "relaxed_in": "r²SCAN", "starting_structure": "a calculated one from the Alexandria database"}, "values": {"magnetic_order": "ferromagnetic", "kind_of_order_is_decided_in_this_method": false, "net_moment_μB_per_formula_unit": 0.22, "magnetisation_T": 0.018, "site_moments_μB": {"Y2": 0.03}, "spin_polarisation_at_fermi_level_percent": 1}, "ground_state": {"method": "r²SCAN", "program": "dft", "energy_above_hull_meV_per_atom": 33}, "notes_on_the_results": {"notes": ["Its moments are too faint for the states to be ranked, so the kind of order isn't decided.", "DFT often gives a metal weak moments that the real one lacks, so this one's may not be real."]}}